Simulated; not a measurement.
{"material": "amorphous SiO₂/largely crystalline HfO₂ with an oxide layer of 75% La and 25% Ba", "family": "dipole layers between amorphous silica and largely crystalline hafnia", "design": {"dopant": "La", "codopant": "Ba", "share": 25}, "added_cations_1e14_per_cm2": {"Ba": 1.81, "La": 5.44}, "method": "Learned potentials made this structure. NEP89 quenched the two films, and PET-MAD relaxed them, and then, with every mass set to 25 u, melted the middle of the stack at 5000 K, held it at 3200 K for 4.5 ps, cooled it to 1400 K in 9 ps and then to 100 K, and relaxed it. r²SCAN at 500 eV (PAW, Γ point, dipole correction) then relaxed it for up to 12 steps, towards 0.12 eV/Å. Atoms tagged 0 stayed where the potentials put them, and those tagged 2 moved as one body. The undoped stacks' and crystalline oxides' values were calculated beforehand in the DFT code, with the same PAW files. A threshold shift is the vacuum step of a blank, which is the same stack with a layer of HfO₂, less this stack's.", "check_against_measurements": "This method missed its check: for six elements, differences between mean shifts were 0.32 V off, where 0.25 was allowed and predicting no change gives 0.44. That supports a large change's direction, and not its size. The other quantities are unchecked. No measured shift was compared for Ba.", "limits": "There is no silicon channel, gate metal or fixed charge, and the layer was put at the interface by hand. The potentials have no explicit long-range electrostatics. PET-MAD's energies favour large dipoles more than r²SCAN's do, so it probably exaggerates differences between layers. The slab's free faces can set its gap. The melt's height is fixed by an assumed volume for each oxide, which the added thickness mostly repeats.", "note": "This is one small glass. Its step scatters from glass to glass by 0.6 to 1.2 V, depending on the layer, so only the mean of many is a prediction. A state's shares are as the DFT code divides it among the atoms, and another division would give other shares.", "zero_of_the_shifts": "The blank only adds HfO₂ to HfO₂, which should shift nothing, yet its vacuum step lies 0.26 ± 0.05 V from that of the stack with no layer, for an unknown cause. So the zero of these shifts is unsure by about that much, and those from the blank were mostly more negative than the measured ones.", "threshold_shift_of_all_cells_V": {"mean": -0.888, "standard_error": 0.074, "cells": 128, "mean_from_the_stack_with_no_layer": -0.624}, "r2SCAN": {"vacuum_step_hafnia_less_silica_eV": 0.752, "slab_gap_eV": 3.213, "highest_filled_state_shares": {"O": 0.94, "Si": 0.0, "Hf": 0.03, "Ba": 0.02, "La": 0.01}, "lowest_empty_state_shares": {"O": 0.66, "Si": 0.22, "Hf": 0.0, "Ba": 0.01, "La": 0.11}, "threshold_shift_V": -1.299, "largest_force_left_eV_per_angstrom": 0.074, "dopants": {"Ba": {"effective_coordination_number": 5.67, "oxygen_bond_angstrom": 2.739, "share_of_its_oxygens_on_Si": 0.56, "share_of_its_oxygens_on_Hf": 0.44}, "La": {"effective_coordination_number": 5.47, "oxygen_bond_angstrom": 2.424, "share_of_its_oxygens_on_Si": 0.29, "share_of_its_oxygens_on_Hf": 0.68}}, "Si_O_Si_bridges": 42, "oxygens_on_one_Si": 11, "O_O_bonds": 0}, "structure_from_the_learned_potentials": {"cell_angstrom": [10.5, 10.5, 30.0], "elements": "O O Si Si O O O O O Si O O O Si Si Si O O Si O Si O O Si O Si O Si O O O O O O O Si Si O Si O Si Si Si O O O Si Si O Si O O O O Si O O Si O O O O O O Si O O O O O Si O Hf O O O O Hf Hf Hf O O O O O Hf O Hf O Hf O O O O Hf Hf O O Hf O O O Hf Hf Hf O O O O Hf O O Hf O O Hf Hf O O O O O O O O Hf O Hf O O O O Hf O O O Hf Hf O Hf O O Hf O O Ba La O O O O La O La La O O O La O O La Ba", "tags": "0101110001010011111010110011101101100000001000010100000110111011010100112212122211112121211122221212111212221122211211221221111211121221222112121111111111111111111", "positions_angstrom": [[4.548, 9.423, 6.407], [9.87, 3.486, 9.492], [1.286, 8.733, 9.016], [0.595, 2.5, 9.876], [5.791, 0.988, 12.497], [3.475, 1.463, 11.003], [8.358, 1.677, 8.577], [8.595, 7.397, 7.871], [8.01, 4.345, 7.682], [4.459, 5.493, 10.228], [7.079, 8.586, 5.918], [0.501, 1.502, 11.12], [4.397, 6.359, 8.794], [4.321, 5.8, 7.297], [8.13, 7.909, 13.546], [6.74, 1.554, 11.36], [8.979, 8.979, 9.985], [5.798, 4.308, 13.46], [9.356, 5.879, 11.736], [0.946, 1.65, 8.559], [9.349, 7.536, 9.289], [2.76, 8.645, 8.329], [6.079, 1.12, 9.901], [8.782, 5.193, 17.476], [8.089, 6.135, 5.691], [7.242, 4.876, 6.338], [7.622, 8.854, 12.257], [3.54, 2.592, 9.931], [8.173, 0.754, 11.301], [6.336, 0.711, 5.435], [6.936, 7.079, 14.14], [3.012, 5.788, 10.989], [6.229, 2.314, 7.475], [8.92, 8.813, 14.599], [2.239, 3.959, 12.882], [0.662, 1.818, 6.948], [0.393, 9.435, 6.341], [3.767, 2.085, 8.409], [6.037, 2.273, 5.877], [2.039, 2.406, 6.373], [8.977, 3.139, 8.146], [6.831, 1.205, 8.475], [1.014, 0.024, 11.6], [0.237, 0.528, 6.042], [6.647, 10.227, 7.854], [4.456, 2.57, 5.736], [3.451, 2.866, 6.992], [8.689, 9.729, 11.413], [1.895, 8.942, 5.9], [1.902, 4.707, 11.556], [9.952, 2.892, 6.863], [6.951, 3.549, 5.366], [3.434, 4.455, 7.274], [9.718, 8.455, 5.748], [8.378, 7.651, 6.283], [4.468, 3.891, 10.004], [1.939, 3.481, 10.202], [3.227, 8.516, 6.755], [10.146, 9.817, 12.155], [8.856, 6.368, 10.276], [2.112, 10.337, 12.733], [3.613, 6.975, 6.427], [10.022, 4.082, 17.519], [5.8, 5.675, 11.135], [6.135, 9.835, 6.357], [8.197, 4.938, 12.322], [0.512, 7.299, 9.193], [9.44, 7.082, 12.826], [0.296, 9.447, 7.954], [5.799, 5.492, 6.731], [6.607, 4.54, 12.12], [1.541, 9.592, 10.35], [1.478, 0.154, 23.105], [5.313, 8.909, 22.626], [0.202, 9.59, 16.483], [0.109, 0.158, 24.578], [1.552, 7.343, 21.026], [9.315, 1.904, 24.205], [1.477, 7.155, 23.104], [9.315, 8.903, 24.208], [4.132, 4.339, 20.167], [0.337, 5.506, 19.745], [1.752, 0.258, 21.062], [9.686, 8.534, 19.202], [5.358, 7.158, 24.584], [9.145, 5.263, 20.779], [8.169, 0.154, 24.633], [5.991, 4.999, 19.886], [2.59, 1.904, 22.821], [2.43, 5.589, 20.308], [1.762, 3.636, 20.901], [6.978, 9.002, 18.852], [0.11, 7.157, 24.578], [8.169, 3.655, 24.632], [4.062, 8.903, 24.209], [6.726, 7.155, 23.11], [6.919, 0.204, 20.997], [0.062, 5.41, 22.621], [4.631, 9.496, 15.838], [7.838, 1.905, 22.822], [5.164, 7.817, 16.914], [1.716, 9.496, 18.667], [6.141, 0.532, 18.389], [1.477, 3.655, 23.104], [8.146, 8.946, 20.472], [8.169, 7.154, 24.635], [5.358, 0.156, 24.582], [7.838, 5.406, 22.821], [5.418, 4.998, 17.98], [4.951, 8.052, 18.91], [7.84, 8.904, 22.822], [5.358, 3.656, 24.584], [4.062, 5.404, 24.21], [3.276, 6.997, 19.086], [5.871, 6.914, 20.297], [4.062, 1.903, 24.211], [1.928, 0.373, 16.965], [8.432, 7.08, 21.139], [0.063, 8.909, 22.621], [5.312, 5.409, 22.627], [9.376, 6.673, 17.156], [0.109, 3.656, 24.576], [2.917, 3.655, 24.632], [8.06, 5.23, 18.989], [3.979, 3.958, 15.952], [0.726, 3.457, 19.039], [2.222, 4.736, 18.327], [6.727, 0.154, 23.11], [4.571, 9.985, 19.233], [7.915, 1.354, 18.779], [5.06, 2.207, 18.732], [2.918, 0.154, 24.633], [3.91, 3.656, 17.853], [0.062, 1.909, 22.619], [2.591, 8.905, 22.818], [9.522, 10.49, 20.742], [9.314, 5.404, 24.206], [6.726, 3.655, 23.11], [5.311, 1.91, 22.626], [8.433, 1.659, 20.639], [3.909, 0.752, 16.505], [2.916, 7.154, 24.631], [0.776, 9.18, 20.334], [2.59, 5.405, 22.82], [7.179, 3.734, 21.006], [0.612, 4.118, 15.053], [3.546, 1.548, 20.531], [1.173, 6.718, 15.348], [2.099, 2.032, 18.47], [1.397, 1.669, 15.608], [7.791, 4.754, 16.296], [1.283, 7.326, 17.508], [2.665, 9.057, 16.087], [5.838, 5.565, 15.568], [4.349, 9.865, 11.827], [9.662, 3.221, 20.296], [4.544, 9.436, 13.895], [0.365, 5.247, 11.593], [8.559, 8.928, 16.933], [6.869, 3.146, 11.286], [6.435, 10.333, 16.567], [0.856, 8.716, 14.414], [3.83, 2.242, 14.097]]}, "structure_after_r2SCAN": {"cell_angstrom": [10.5, 10.5, 30.0], "elements": "O O Si Si O O O O O Si O O O Si Si Si O O Si O Si O O Si O Si O Si O O O O O O O Si Si O Si O Si Si Si O O O Si Si O Si O O O O Si O O Si O O O O O O Si O O O O O Si O Hf O O O O Hf Hf Hf O O O O O Hf O Hf O Hf O O O O Hf Hf O O Hf O O O Hf Hf Hf O O O O Hf O O Hf O O Hf Hf O O O O O O O O Hf O Hf O O O O Hf O O O Hf Hf O Hf O O Hf O O Ba La O O O O La O La La O O O La O O La Ba", "tags": "0101110001010011111010110011101101100000001000010100000110111011010100112212122211112121211122221212111212221122211211221221111211121221222112121111111111111111111", "positions_angstrom": [[4.548, 9.423, 6.407], [9.878, 3.486, 9.482], [1.286, 8.733, 9.016], [0.608, 2.51, 9.876], [5.879, 1.07, 12.511], [3.508, 1.48, 10.998], [8.358, 1.677, 8.577], [8.595, 7.397, 7.871], [8.01, 4.345, 7.682], [4.471, 5.499, 10.234], [7.079, 8.586, 5.918], [0.548, 1.521, 11.124], [4.397, 6.359, 8.794], [4.321, 5.8, 7.297], [8.182, 7.952, 13.565], [6.796, 1.604, 11.342], [8.986, 8.99, 9.982], [5.821, 4.316, 13.445], [9.373, 5.905, 11.75], [0.946, 1.65, 8.559], [9.347, 7.541, 9.303], [2.76, 8.645, 8.329], [6.098, 1.139, 9.902], [8.883, 5.379, 17.502], [8.089, 6.135, 5.691], [7.242, 4.876, 6.338], [7.669, 8.918, 12.286], [3.547, 2.608, 9.932], [8.218, 0.79, 11.254], [6.336, 0.711, 5.435], [6.962, 7.104, 14.079], [3.023, 5.804, 10.973], [6.229, 2.314, 7.475], [8.956, 8.838, 14.645], [2.286, 3.984, 12.859], [0.662, 1.818, 6.948], [0.393, 9.435, 6.341], [3.767, 2.085, 8.409], [6.037, 2.273, 5.877], [2.039, 2.406, 6.373], [8.977, 3.139, 8.146], [6.831, 1.205, 8.475], [1.052, 0.035, 11.594], [0.237, 0.528, 6.042], [6.647, 10.227, 7.854], [4.456, 2.57, 5.736], [3.451, 2.866, 6.992], [8.724, 9.763, 11.412], [1.895, 8.942, 5.9], [1.912, 4.73, 11.549], [9.952, 2.892, 6.863], [6.951, 3.549, 5.366], [3.434, 4.455, 7.274], [9.718, 8.455, 5.748], [8.378, 7.651, 6.283], [4.479, 3.904, 9.981], [1.952, 3.496, 10.18], [3.227, 8.516, 6.755], [10.18, 9.846, 12.15], [8.859, 6.372, 10.28], [2.16, 10.331, 12.71], [3.613, 6.975, 6.427], [10.118, 4.27, 17.565], [5.816, 5.69, 11.121], [6.135, 9.835, 6.357], [8.22, 4.955, 12.32], [0.512, 7.299, 9.193], [9.471, 7.123, 12.814], [0.296, 9.447, 7.954], [5.799, 5.492, 6.731], [6.637, 4.564, 12.115], [1.534, 9.617, 10.323], [1.598, 0.377, 23.153], [5.432, 9.131, 22.674], [0.301, 9.749, 16.522], [0.229, 0.381, 24.626], [1.68, 7.566, 21.068], [9.435, 2.127, 24.253], [1.597, 7.377, 23.152], [9.435, 9.125, 24.256], [4.224, 4.508, 20.168], [0.45, 5.725, 19.798], [1.893, 0.474, 21.106], [9.798, 8.754, 19.272], [5.478, 7.38, 24.632], [9.25, 5.505, 20.824], [8.289, 0.377, 24.681], [6.102, 5.126, 19.842], [2.709, 2.127, 22.869], [2.55, 5.801, 20.368], [1.875, 3.841, 20.94], [7.086, 9.205, 18.932], [0.23, 7.38, 24.626], [8.289, 3.878, 24.68], [4.182, 9.126, 24.257], [6.846, 7.377, 23.158], [7.03, 0.429, 21.04], [0.182, 5.633, 22.668], [4.754, 9.634, 15.922], [7.957, 2.127, 22.869], [5.322, 7.961, 16.968], [1.806, 9.708, 18.712], [6.255, 0.722, 18.448], [1.597, 3.877, 23.152], [8.272, 9.184, 20.537], [8.289, 7.376, 24.682], [5.478, 0.379, 24.63], [7.958, 5.628, 22.868], [5.494, 5.082, 17.933], [5.065, 8.231, 18.961], [7.96, 9.126, 22.87], [5.478, 3.879, 24.632], [4.181, 5.626, 24.258], [3.382, 7.19, 19.118], [5.96, 7.024, 20.275], [4.182, 2.126, 24.258], [2.06, 0.532, 17.012], [8.493, 7.303, 21.179], [0.183, 9.131, 22.669], [5.431, 5.632, 22.674], [9.49, 6.858, 17.208], [0.229, 3.878, 24.624], [3.037, 3.878, 24.68], [8.166, 5.418, 19.018], [3.905, 4.098, 15.954], [0.82, 3.679, 19.103], [2.308, 4.948, 18.357], [6.847, 0.376, 23.158], [4.678, 10.163, 19.267], [8.022, 1.56, 18.828], [5.154, 2.385, 18.757], [3.037, 0.377, 24.68], [3.942, 3.792, 17.868], [0.182, 2.132, 22.667], [2.711, 9.127, 22.866], [9.648, 10.736, 20.799], [9.434, 5.627, 24.254], [6.846, 3.878, 23.158], [5.431, 2.132, 22.674], [8.529, 1.895, 20.692], [4.034, 0.912, 16.536], [3.036, 7.377, 24.679], [0.892, 9.41, 20.396], [2.71, 5.627, 22.867], [7.261, 3.914, 21.039], [0.958, 4.278, 15.239], [3.67, 1.812, 20.606], [1.346, 6.895, 15.393], [2.214, 2.278, 18.451], [1.551, 1.726, 15.562], [7.866, 4.961, 16.338], [1.393, 7.509, 17.595], [2.786, 9.21, 16.172], [5.881, 5.645, 15.574], [4.447, 9.917, 11.906], [9.758, 3.458, 20.353], [4.649, 9.547, 13.974], [0.38, 5.27, 11.565], [8.654, 9.1, 17.014], [6.903, 3.196, 11.23], [6.549, 10.498, 16.624], [0.92, 8.87, 14.497], [3.904, 2.289, 14.141]]}, "run_times": ["melt and quench of 2 cells with the learned potential PET-MAD, 64 runs (163 atoms): 2,052 to 6,384 s each on 4 vCPUs (AMD EPYC, Intel Xeon).", "r²SCAN relaxation, 128 runs (163 atoms): 150 to 1,364 s each on 16 vCPUs (AMD EPYC, Intel Xeon).", "HSE06 single point, 4 runs (163 atoms): 572 to 714 s each on 16 vCPUs (AMD EPYC)."]}